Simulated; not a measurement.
{"formula": "Sc4SnSbTe2", "space_group": "P2/m", "property": "Bader charges", "method": {"name": "r²SCAN+rVV10, with Bader's analysis of the density", "program": "our DFT code", "known_error": "In our tests on over 100 crystals, our DFT code's and VASP's mean charges of an element differed by 0.01 e in the median, and by about 0.3 e at most, in perchlorates, where our DFT code's match a calculation with all the electrons."}, "notes": ["A Bader charge is not an oxidation state: in a salt it's usually smaller, and in an alloy it also counts how the atoms share the space.", "Our own script averages the atoms' charges, and gives any maximum of the density on a bond between two like atoms of a non-metal or metalloid to those atoms.", "Electrons between the atoms, as in an electride, count as an atom's unless the density has a maximum there.", "The values leave out spin–orbit coupling."], "structure": {"cell": {"a": 7.183, "b": 4.14, "c": 7.214, "beta": 109.28}, "sites": [["Sc", "2m", 0.2514, 0, 0.7631], ["Sc", "2n", 0.2433, 0.5, 0.2371], ["Sn", "1a", 0, 0, 0], ["Sb", "1e", 0.5, 0.5, 0], ["Te", "1f", 0, 0.5, 0.5], ["Te", "1g", 0.5, 0, 0.5]], "relaxed_in": "r²SCAN+rVV10", "starting_structure": "a calculated one from the Alexandria database"}, "values": {"mean_charges_e": {"Sc": 1.55, "Sn": -1.77, "Sb": -1.69, "Te": -1.38}, "mean_basin_volumes_Å3": {"Sc": 12.4, "Sn": 37.8, "Sb": 38.1, "Te": 38.4}}, "ground_state": {"method": "r²SCAN+rVV10", "program": "our DFT code", "energy_above_hull_meV_per_atom": 24, "magnetic_order": "none"}, "run_times": {"this_property": ["Our DFT code, r²SCAN+rVV10 single point with Bader charges (8 atoms, 420 k-points): 18 s on 16 vCPUs (AMD EPYC)."]}}